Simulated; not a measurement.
{"formula": "Rb2LiRhF6", "space_group": "R-3m", "property": "refractive index and optical absorption", "method": {"name": "r²SCAN by independent particles, moved to HSE06's gap, without excitons, local fields, phonons or spin–orbit coupling", "program": "dft", "known_error": "In our tests on 54 crystals with direct gaps over 1.2 eV, it missed the refractive index measured below the gap by 3% on average, while Abbe numbers were about a quarter too high, and absorption near the edge was often only half the measured."}, "notes": ["If this gap lies between the filled and the empty d levels of Rh, excitations within that shell can absorb light far below it.", "The onsets share the error of HSE06's gap. In our tests on 13 compounds of Ru, Rh or Os without moments, to which it gave under 2.3 eV, HSE06's gap was always wider than the measured one, by 0.35 eV on average.", "Coordinates of k are in the reciprocal axes of the conventional cell.", "The remaining notes are on the crystal's structure and ground state.", "In our tests on compounds of Rh, Ir, Pd, Pt or Au with oxygen or a halogen, the gap in r²SCAN was typically 30 to 50% narrower than HSE06's, which may itself be too wide."], "caution": "Some of these results are doubtful; see the notes after them.", "structure": {"cell": {"a": 5.874, "c": 28.83}, "sites": [["Rb", "6c", 0, 0, 0.1273], ["Rb", "6c", 0, 0, 0.2856], ["Li", "6c", 0, 0, 0.4053], ["Rh", "3a", 0, 0, 0], ["Rh", "3b", 0, 0, 0.5], ["F", "18h", 0.1517, 0.8483, 0.457], ["F", "18h", 0.1618, 0.8382, 0.039]], "relaxed_in": "r²SCAN", "starting_structure": "a guess, made by putting other elements into another crystal's structure, and relaxing or resizing it with learned potentials"}, "values": {"refractive_index_at_long_wavelengths": 1.56, "electronic_permittivity": 2.44, "refractive_index_at_589_nm": 1.57, "refractive_index_at_589_nm_by_polarisation": {"across c": 1.57, "along c": 1.58}, "birefringence_at_long_wavelengths": 0.014, "birefringence_at_589_nm": 0.016, "abbe_number": 60, "onset_of_direct_absorption_at_1_per_μm_eV": 4.53, "onset_above_band_gap_eV": 0.04, "onset_of_direct_absorption_at_10_per_μm_eV": 7.7, "direct_absorption_at_589_nm_per_μm": 0, "efficiency_of_an_ideal_solar_cell_0.5_μm_thick_by_direct_absorption_percent": 0.0}, "ground_state": {"method": "r²SCAN", "program": "dft", "energy_above_hull_meV_per_atom": 0, "magnetic_order": "none"}, "notes_on_the_results": {"notes": ["Every transition is moved up by 1.89 eV, which makes the least direct gap 4.49 eV, as in HSE06. That is also its band gap.", "The transition across r²SCAN's least direct gap, at the zone-boundary point k = (0, 0.5, 1), is forbidden or nearly so: its Kane energy 2|p|²/m is under 0.01 eV. No transition at that point up to 3.0 eV higher has a mean Kane energy of 1 eV.", "The polarisations' onsets lie close together: their spread, from where one reaches 1 per μm to where all do, is 0.04 eV.", "Up to 11 eV, the mean ε₂, smoothed by 0.1 eV, has peaks of 0.29 at 4.7 eV, 3.0 at 8.1 eV and 7.8 at 9.1 eV.", "Spin–orbit coupling, which is left out, narrows the least direct gap by 0.11 eV, and may move the onsets by as much."]}, "run_times": {"this_property": ["HSE06 single point (20 atoms, 32 k-points): 7 s on 16 vCPUs (AMD EPYC).", "r²SCAN single point with independent-particle optics (20 atoms, 64 k-points, 152 bands, k·p interpolation between the k-points): 52 s on 4 vCPUs (Intel Xeon).", "r²SCAN single point with independent-particle optics (20 atoms, 64 k-points, 1 k-point for the optics, 42 empty bands): 20 s on 4 vCPUs (Intel Xeon).", "Together these used 6.7 vCPU-minutes."]}}